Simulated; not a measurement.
{"formula": "NaErS2", "space_group": "R-3m", "property": "effective masses", "method": {"name": "r²SCAN without spin–orbit coupling or phonons, as the bare bands' conductivity masses, averaged over each edge's carriers at 300 K", "program": "Our DFT code and BoltzTraP2 26.3.1", "known_error": "We have no test with 4f electrons in the core, and in our tests against HSE06 with spin–orbit coupling, r²SCAN's mean masses were 8% off for the electrons of 12 semiconductors and 13% off for the holes of nine, which were mostly too light."}, "notes": ["A carrier's mass is the harmonic mean over directions.", "The distance to the next band is the least at one k-point, among the states within 0.1 eV of the edge.", "Real 4f levels, which are left out, can lie within the gap, and then take the place of a band edge.", "Spin–orbit coupling splits a degenerate valence top, and can make the holes' density-of-states mass lighter.", "Coordinates of k are in the reciprocal axes of the conventional cell.", "The remaining notes are on the crystal's structure and ground state.", "Er is calculated as trivalent, with its 4f electrons held in the core, so their moment and levels are left out. Its PAW file is pslibrary's, regenerated with an added f projector that was set by agreement with VASP.", "The gap in r²SCAN is usually too narrow, but the 4f levels that are left out, above all Pr's and Tb's, can really lie inside a wide gap, and make the real one narrower still."], "caution": "The crystal's structure or ground state is in some doubt; see the notes after the results.", "values": {"electron_mass_mₑ": 0.54, "electron_masses_by_direction_mₑ": {"in the ab plane": 0.48, "along c": 0.72}, "electron_density_of_states_mass_mₑ": 1.4, "effective_density_of_conduction_states_at_300_K_per_cm3": 4.1e+19, "conduction_bottom_at": "zone-boundary point k = (0, 0.5, 1)", "distance_to_the_next_conduction_band_eV": 2.78, "hole_mass_mₑ": 0.94, "hole_masses_by_direction_mₑ": {"in the ab plane": 0.69, "along c": 3.4}, "hole_density_of_states_mass_mₑ": 1.9, "effective_density_of_valence_states_at_300_K_per_cm3": 6.5e+19, "valence_top_at": "Γ", "distance_to_the_next_valence_band_eV": 0.0}, "structure": {"cell": {"a": 3.931, "c": 19.821}, "sites": [["Na", "3a", 0, 0, 0], ["Er", "3b", 0, 0, 0.5], ["S", "6c", 0, 0, 0.2421]], "relaxed_in": "r²SCAN", "starting_structure": "a measured one from the Crystallography Open Database"}, "ground_state": {"method": "r²SCAN", "program": "our DFT code", "energy_above_hull_meV_per_atom": 0, "magnetic_order_without_4f_moments": "none"}, "notes_on_the_results": {"notes": ["Two bands meet at the valence top.", "The remaining notes are on the crystal's structure and ground state.", "Learned potentials relaxed some other structures of this formula and put them higher, and DFT didn't calculate them, so one may still be lower."]}, "run_times": {"this_property": ["Our DFT code, r²SCAN single point with band energies, 5 runs (4 atoms, 108 k-points): from 5 s (bands at 285 k-points) to 9 s (bands at 320 k-points) on 4 vCPUs, summing to 37 s.", "BoltzTraP2, band interpolation and Boltzmann transport (4 atoms, 4 bands, 588 irreducible k-points): 10 s on 4 vCPUs (AMD EPYC).", "Together these used 3.1 vCPU-minutes."]}}